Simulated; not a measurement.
{"material": "amorphous SiO₂/largely crystalline HfO₂ with an oxide layer of 75% Li and 25% Ga", "family": "dipole layers between amorphous silica and largely crystalline hafnia", "design": {"dopant": "Li", "codopant": "Ga", "share": 25}, "added_cations_1e14_per_cm2": {"Ga": 1.81, "Li": 5.44}, "method": "Learned potentials made this structure. NEP89 quenched the two films, and PET-MAD relaxed them, and then, with every mass set to 25 u, melted the middle of the stack at 5000 K, held it at 3200 K for 4.5 ps, cooled it to 1400 K in 9 ps and then to 100 K, and relaxed it. r²SCAN at 500 eV (PAW, Γ point, dipole correction) then relaxed it for up to 12 steps, towards 0.12 eV/Å. Atoms tagged 0 stayed where the potentials put them, and those tagged 2 moved as one body. The undoped stacks' and crystalline oxides' values were calculated beforehand in the DFT code, with the same PAW files. A threshold shift is the vacuum step of a blank, which is the same stack with a layer of HfO₂, less this stack's.", "check_against_measurements": "This method missed its check: for six elements, differences between mean shifts were 0.32 V off, where 0.25 was allowed and predicting no change gives 0.44. That supports a large change's direction, and not its size. The other quantities are unchecked. No measured shift was compared for Ga. No measured shift was compared for Li.", "limits": "There is no silicon channel, gate metal or fixed charge, and the layer was put at the interface by hand. The potentials have no explicit long-range electrostatics. PET-MAD's energies favour large dipoles more than r²SCAN's do, so it probably exaggerates differences between layers. The slab's free faces can set its gap. The melt's height is fixed by an assumed volume for each oxide, which the added thickness mostly repeats.", "note": "This is one small glass. Its step scatters from glass to glass by 0.6 to 1.2 V, depending on the layer, so only the mean of many is a prediction. A state's shares are as the DFT code divides it among the atoms, and another division would give other shares.", "zero_of_the_shifts": "The blank only adds HfO₂ to HfO₂, which should shift nothing, yet its vacuum step lies 0.26 ± 0.05 V from that of the stack with no layer, for an unknown cause. So the zero of these shifts is unsure by about that much, and those from the blank were mostly more negative than the measured ones.", "threshold_shift_of_all_cells_V": {"mean": -0.715, "standard_error": 0.075, "cells": 126, "mean_from_the_stack_with_no_layer": -0.449}, "r2SCAN": {"vacuum_step_hafnia_less_silica_eV": -0.635, "slab_gap_eV": 4.522, "highest_filled_state_shares": {"O": 0.95, "Si": 0.01, "Hf": 0.03, "Li": 0.01, "Ga": 0.0}, "lowest_empty_state_shares": {"O": 0.39, "Si": 0.0, "Hf": 0.61, "Li": 0.0, "Ga": 0.0}, "threshold_shift_V": -0.655, "largest_force_left_eV_per_angstrom": 0.059, "dopants": {"Ga": {"effective_coordination_number": 3.87, "oxygen_bond_angstrom": 1.839, "share_of_its_oxygens_on_Si": 0.75, "share_of_its_oxygens_on_Hf": 0.38}, "Li": {"effective_coordination_number": 3.17, "oxygen_bond_angstrom": 1.928, "share_of_its_oxygens_on_Si": 0.8, "share_of_its_oxygens_on_Hf": 0.35}}, "Si_O_Si_bridges": 42, "oxygens_on_one_Si": 13, "O_O_bonds": 0}, "structure_from_the_learned_potentials": {"cell_angstrom": [10.5, 10.5, 28.0], "elements": "O Si O Si O O O Si Si Si Si O O O O O O O Si O O O O O O O O Si Si O O O Si Si Si Si O O O O O Si O Si Si O O Si O O O Si Si Si O O Si O O O O O O O O O O Si Si O O Si O O O Hf Hf O O O O Hf Hf O O Hf O O O Hf Hf O Hf O O O O O O Hf Hf Hf O Hf Hf O O O O O O O O O Hf Hf Hf O O O O Hf Hf O O O Hf O O Hf O Hf Hf O Hf O O O O Hf O O O O Li Li O Li O O O Ga O Li Ga Li Li O", "tags": "00011100100010000111001100100010110000110000111000011111110011111011111012211122112222122111112111222211121111111112222122222211112121212212222211111111111111", "positions_angstrom": [[5.39, 8.342, 5.977], [2.246, 3.444, 6.061], [2.34, 6.485, 8.045], [3.39, 9.05, 11.028], [8.988, 5.186, 10.82], [6.646, 0.092, 14.763], [1.194, 2.421, 5.344], [0.856, 8.887, 6.56], [7.747, 4.31, 10.244], [4.861, 2.137, 6.676], [2.404, 6.354, 6.416], [0.125, 1.775, 7.669], [9.546, 9.344, 10.645], [1.341, 10.381, 6.122], [5.27, 7.155, 8.293], [6.27, 3.005, 6.688], [5.158, 4.375, 8.536], [3.464, 3.866, 10.284], [1.694, 1.239, 11.401], [4.103, 3.985, 13.194], [3.773, 2.955, 5.769], [7.704, 4.504, 8.572], [6.373, 9.014, 12.665], [7.06, 3.842, 13.897], [3.962, 6.274, 6.048], [1.108, 8.76, 8.157], [2.356, 7.998, 10.345], [6.443, 4.4, 7.54], [5.823, 9.786, 6.591], [7.312, 9.922, 6.002], [7.333, 0.207, 10.257], [1.628, 7.661, 5.821], [8.348, 3.826, 14.846], [6.923, 1.615, 10.922], [0.986, 2.712, 8.649], [5.941, 8.342, 9.149], [6.418, 5.698, 6.548], [5.719, 9.681, 8.22], [2.701, 10.468, 11.377], [0.403, 8.752, 12.936], [4.353, 1.982, 8.227], [0.433, 1.247, 6.165], [5.031, 0.62, 6.118], [8.786, 10.09, 6.555], [9.998, 9.825, 12.15], [4.635, 9.329, 10.078], [3.896, 8.229, 12.352], [1.553, 7.498, 9.059], [9.752, 8.802, 6.292], [9.444, 0.815, 5.703], [1.853, 4.984, 5.726], [3.257, 2.742, 13.778], [0.067, 5.209, 10.299], [5.503, 7.718, 12.219], [8.684, 10.16, 13.07], [2.18, 2.326, 12.545], [7.079, 10.345, 13.221], [5.501, 2.099, 10.302], [0.121, 3.906, 9.296], [8.699, 10.322, 8.17], [7.569, 8.304, 9.229], [6.37, 4.646, 11.041], [9.759, 3.789, 13.968], [0.274, 6.616, 9.508], [1.597, 1.822, 9.885], [2.088, 3.343, 7.66], [0.947, 5.162, 11.619], [8.372, 9.659, 9.588], [4.528, 3.134, 9.437], [8.039, 2.726, 10.576], [6.669, 1.228, 12.462], [5.295, 6.881, 6.691], [6.23, 6.065, 16.881], [7.805, 0.499, 22.652], [7.477, 9.249, 20.839], [5.034, 5.968, 18.407], [7.816, 0.544, 16.539], [4.067, 1.449, 14.221], [10.246, 0.504, 22.601], [4.948, 9.256, 20.643], [5.708, 6.47, 13.189], [2.105, 3.818, 17.168], [1.115, 3.999, 21.128], [2.554, 3.998, 22.654], [4.996, 7.504, 22.601], [8.951, 5.749, 22.228], [0.467, 2.543, 16.836], [7.805, 3.999, 22.656], [2.228, 2.249, 20.84], [9.959, 2.33, 18.606], [7.813, 7.252, 16.466], [6.909, 9.091, 16.999], [0.255, 2.244, 14.889], [5.924, 0.46, 19.055], [2.555, 0.498, 22.654], [6.066, 1.843, 16.672], [0.97, 7.43, 18.954], [0.589, 0.522, 18.996], [7.477, 2.251, 20.84], [3.7, 5.749, 22.229], [3.7, 9.248, 22.228], [6.365, 4.001, 21.129], [0.854, 5.586, 16.953], [10.125, 5.666, 18.542], [10.386, 9.234, 18.404], [2.227, 9.249, 20.839], [2.194, 3.188, 15.0], [5.941, 4.057, 18.881], [3.403, 5.352, 17.282], [1.037, 3.97, 18.984], [1.228, 8.985, 16.977], [9.45, 9.885, 16.688], [4.335, 10.148, 16.816], [3.386, 2.522, 17.875], [5.194, 2.239, 18.46], [1.114, 0.499, 21.128], [8.951, 2.25, 22.229], [10.246, 4.005, 22.598], [10.2, 2.256, 20.644], [9.048, 7.323, 18.017], [7.806, 7.499, 22.653], [1.115, 7.5, 21.126], [8.95, 9.249, 22.228], [2.555, 7.498, 22.652], [10.199, 9.258, 20.642], [10.199, 5.758, 20.642], [5.28, 9.191, 18.283], [1.773, 7.539, 15.06], [8.366, 1.284, 18.256], [2.167, 7.178, 17.002], [2.227, 5.748, 20.839], [0.215, 8.914, 15.078], [6.365, 7.499, 21.128], [3.842, 7.709, 18.066], [6.364, 0.499, 21.127], [9.054, 7.79, 15.048], [7.478, 5.748, 20.842], [10.246, 7.504, 22.599], [6.212, 7.496, 19.075], [3.7, 2.248, 22.23], [4.95, 2.255, 20.645], [4.995, 4.003, 22.6], [4.996, 0.501, 22.6], [4.949, 5.758, 20.644], [9.986, 5.13, 12.762], [7.382, 4.395, 17.47], [8.928, 4.095, 18.562], [2.544, 4.259, 11.736], [8.373, 5.014, 15.935], [8.639, 2.242, 15.487], [5.794, 7.338, 10.66], [4.986, 0.733, 15.557], [0.23, 0.764, 11.879], [4.879, 0.466, 9.304], [5.824, 4.676, 12.888], [5.004, 5.7, 9.983], [1.98, 7.511, 13.152], [0.502, 0.377, 14.643]]}, "structure_after_r2SCAN": {"cell_angstrom": [10.5, 10.5, 28.0], "elements": "O Si O Si O O O Si Si Si Si O O O O O O O Si O O O O O O O O Si Si O O O Si Si Si Si O O O O O Si O Si Si O O Si O O O Si Si Si O O Si O O O O O O O O O O Si Si O O Si O O O Hf Hf O O O O Hf Hf O O Hf O O O Hf Hf O Hf O O O O O O Hf Hf Hf O Hf Hf O O O O O O O O O Hf Hf Hf O O O O Hf Hf O O O Hf O O Hf O Hf Hf O Hf O O O O Hf O O O O Li Li O Li O O O Ga O Li Ga Li Li O", "tags": "00011100100010000111001100100010110000110000111000011111110011111011111012211122112222122111112111222211121111111112222122222211112121212212222211111111111111", "positions_angstrom": [[5.39, 8.342, 5.977], [2.246, 3.444, 6.061], [2.34, 6.485, 8.045], [3.431, 9.032, 11.019], [9.002, 5.194, 10.811], [6.709, -0.046, 14.655], [1.194, 2.421, 5.344], [0.856, 8.887, 6.56], [7.778, 4.306, 10.237], [4.861, 2.137, 6.676], [2.404, 6.354, 6.416], [0.125, 1.775, 7.669], [9.594, 9.301, 10.575], [1.341, 10.381, 6.122], [5.27, 7.155, 8.293], [6.27, 3.005, 6.688], [5.158, 4.375, 8.536], [3.474, 3.836, 10.282], [1.728, 1.21, 11.353], [4.19, 3.924, 13.123], [3.773, 2.955, 5.769], [7.704, 4.504, 8.572], [6.432, 8.977, 12.531], [7.157, 3.784, 13.804], [3.962, 6.274, 6.048], [1.108, 8.76, 8.157], [2.393, 8.002, 10.32], [6.443, 4.4, 7.54], [5.823, 9.786, 6.591], [7.312, 9.922, 6.002], [7.364, 0.193, 10.245], [1.628, 7.661, 5.821], [8.478, 3.706, 14.709], [6.97, 1.61, 10.895], [0.986, 2.712, 8.649], [5.941, 8.342, 9.149], [6.418, 5.698, 6.548], [5.719, 9.681, 8.22], [2.76, 10.462, 11.341], [0.498, 8.676, 12.794], [4.353, 1.982, 8.227], [0.433, 1.247, 6.165], [5.031, 0.62, 6.118], [8.786, 10.09, 6.555], [10.067, 9.764, 12.074], [4.692, 9.317, 10.093], [3.934, 8.197, 12.334], [1.553, 7.498, 9.059], [9.752, 8.802, 6.292], [9.444, 0.815, 5.703], [1.853, 4.984, 5.726], [3.356, 2.67, 13.687], [0.075, 5.211, 10.31], [5.54, 7.674, 12.183], [8.754, 10.071, 13.0], [2.208, 2.286, 12.505], [7.151, 10.282, 13.119], [5.539, 2.088, 10.286], [0.121, 3.906, 9.296], [8.699, 10.322, 8.17], [7.566, 8.292, 9.222], [6.392, 4.624, 11.016], [9.871, 3.7, 13.814], [0.278, 6.618, 9.509], [1.625, 1.805, 9.851], [2.088, 3.343, 7.66], [0.994, 5.198, 11.607], [8.385, 9.635, 9.573], [4.551, 3.123, 9.437], [8.081, 2.718, 10.541], [6.751, 1.204, 12.432], [5.295, 6.881, 6.691], [6.339, 5.906, 16.671], [7.928, 0.327, 22.458], [7.6, 9.077, 20.644], [5.161, 5.801, 18.204], [7.927, 0.382, 16.389], [4.156, 1.362, 14.092], [10.368, 0.332, 22.407], [5.071, 9.084, 20.448], [5.753, 6.439, 13.167], [2.223, 3.671, 17.001], [1.237, 3.827, 20.933], [2.677, 3.826, 22.46], [5.118, 7.332, 22.406], [9.073, 5.577, 22.033], [0.58, 2.394, 16.647], [7.928, 3.827, 22.462], [2.35, 2.077, 20.646], [10.093, 2.158, 18.417], [7.936, 7.095, 16.295], [7.03, 8.933, 16.828], [0.375, 2.13, 14.7], [6.059, 0.296, 18.86], [2.678, 0.326, 22.459], [6.191, 1.723, 16.508], [1.098, 7.255, 18.762], [0.721, 0.35, 18.804], [7.6, 2.079, 20.646], [3.822, 5.577, 22.034], [3.823, 9.076, 22.033], [6.487, 3.829, 20.935], [0.971, 5.427, 16.764], [10.234, 5.49, 18.348], [10.509, 9.065, 18.224], [2.35, 9.077, 20.645], [2.303, 3.112, 14.891], [6.069, 3.894, 18.688], [3.518, 5.202, 17.103], [1.161, 3.803, 18.8], [1.353, 8.834, 16.81], [9.555, 9.706, 16.512], [4.44, 10.01, 16.666], [3.517, 2.368, 17.669], [5.306, 2.083, 18.292], [1.236, 0.327, 20.934], [9.074, 2.078, 22.035], [10.368, 3.833, 22.404], [10.322, 2.084, 20.449], [9.169, 7.158, 17.841], [7.928, 7.327, 22.459], [1.237, 7.328, 20.931], [9.073, 9.077, 22.034], [2.677, 7.326, 22.458], [10.321, 9.086, 20.448], [10.321, 5.586, 20.448], [5.397, 9.025, 18.107], [1.873, 7.392, 14.887], [8.498, 1.109, 18.091], [2.287, 7.017, 16.833], [2.35, 5.576, 20.645], [0.326, 8.783, 14.94], [6.487, 7.327, 20.934], [3.968, 7.546, 17.879], [6.486, 0.327, 20.933], [9.186, 7.614, 14.864], [7.6, 5.576, 20.647], [10.368, 7.332, 22.404], [6.339, 7.326, 18.876], [3.822, 2.076, 22.035], [5.072, 2.083, 20.451], [5.118, 3.831, 22.406], [5.118, 0.329, 22.406], [5.071, 5.586, 20.45], [10.181, 5.29, 12.931], [7.498, 4.214, 17.298], [9.055, 3.914, 18.386], [2.569, 4.264, 11.732], [8.536, 4.89, 15.812], [8.75, 2.109, 15.303], [5.79, 7.287, 10.627], [5.073, 0.627, 15.432], [0.266, 0.724, 11.819], [4.89, 0.465, 9.311], [5.898, 4.642, 12.858], [5.012, 5.686, 9.963], [2.097, 7.438, 13.022], [0.616, 0.254, 14.521]]}, "run_times": ["melt and quench of 2 cells with the learned potential PET-MAD, 64 runs (158 atoms): 2,067 to 6,569 s each on 4 vCPUs (AMD EPYC, Intel Xeon).", "r²SCAN relaxation, 126 runs (158 atoms): 96 to 869 s each on 16 vCPUs (AMD EPYC, Intel Xeon).", "HSE06 single point, 4 runs (158 atoms): 362 to 880 s each on 16 vCPUs (AMD EPYC, Intel Xeon)."]}